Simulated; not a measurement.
{"formula": "MnCo6As4", "space_group": "P-6m2", "property": "electric field gradients and quadrupole couplings", "method": {"name": "r²SCAN", "program": "dft", "known_error": "In our tests on 74 crystals, none a known magnet or with a U, 83 quadrupole couplings lay typically 10% from the measured ones, but small ones can be far off, and in four salts with nearly degenerate d orbitals Fe's Mössbauer splittings were mostly 1.6 to 3 times too large."}, "notes": ["The gradients are for atoms at rest. Vzz is the tensor's principal value of largest size. A coupling is the size of eQVzz/h, for the isotope's tabulated quadrupole moment Q (Stone, IAEA, INDC(NDS)-0833, 2021). A site's number counts its element's sites in the structure's order.", "The gradients are those of the magnetic state, whose order, uneven filling of the orbitals or slight distortion can give a site a gradient or an asymmetry that the structure's symmetry forbids. Where it makes a site's atoms differ, the largest is given. An NQR line leaves out the hyperfine field of that order, which would split it.", "The remaining notes are on the crystal's structure and ground state.", "r²SCAN puts the magnetic metals Cr, Fe and Co too low in energy beside many of their compounds, so one that has been made can seem unstable, most of all where that element is among its competing phases.", "A non-collinear magnetic order, of which none was calculated, may be lower.", "r²SCAN can give a metal moments that are too large, or that the real one lacks, and can choose the wrong order."], "caution": "Some of these results are doubtful; see the notes after them.", "values": {"sites": {"Mn": {"Vzz_1e21_V_per_m2": -1.27, "asymmetry": 0.0, "isotope": "55Mn", "quadrupole_coupling_size_MHz": 10.2, "highest_NQR_line_MHz": 3.05}, "Co1": {"Vzz_1e21_V_per_m2": 2.59, "asymmetry": 0.07, "isotope": "59Co", "quadrupole_coupling_size_MHz": 26.3, "highest_NQR_line_MHz": 5.64}, "Co2": {"Vzz_1e21_V_per_m2": -2.55, "asymmetry": 0.59, "isotope": "59Co", "quadrupole_coupling_size_MHz": 25.9, "highest_NQR_line_MHz": 5.34}, "As1": {"Vzz_1e21_V_per_m2": -2.18, "asymmetry": 0.0, "Vzz_axis": "along c", "isotope": "75As", "quadrupole_coupling_size_MHz": 16.4, "highest_NQR_line_MHz": 8.21}, "As2": {"Vzz_1e21_V_per_m2": -8.89, "asymmetry": 0.68, "Vzz_axis": "at right angles to c", "isotope": "75As", "quadrupole_coupling_size_MHz": 66.8, "highest_NQR_line_MHz": 35.9}}}, "structure": {"cell": {"a": 6.803, "c": 3.469}, "sites": [["Mn", "1a", 0, 0, 0], ["Co", "3j", 0.5349, 0.4651, 0], ["Co", "3k", 0.1989, 0.8011, 0.5], ["As", "1c", "1/3", "2/3", 0], ["As", "3k", 0.8168, 0.1832, 0.5]], "relaxed_in": "r²SCAN", "starting_structure": "a calculated one from the Alexandria database"}, "ground_state": {"method": "r²SCAN", "program": "dft", "energy_above_hull_meV_per_atom": 78, "magnetic_order": "ferromagnetic", "kind_of_order_is_decided_in_this_method": false}, "notes_on_the_results": {"notes": ["By Löwdin's projections, As1's p orbital along the axis of Vzz holds 1.29 electrons, and the two across it 1.29 each on average; As2's p orbital along the axis of Vzz holds 1.31 electrons, and the two across it 1.26 each on average. These counts move charge from anions to cations, so they compare only between sites with like neighbours, and to about 0.03 electron. In our tests an imbalance of under 0.2 electron followed the gradient poorly.", "At Mn, Co1 and Co2, a coarser mesh of k-points may change the gradient by up to a quarter, or by 0.04 × 10²¹ V/m² where it is small.", "The remaining notes are on the crystal's structure and ground state.", "The magnetic order is undecided, since the lowest states are too close to rank with confidence."]}, "run_times": {"this_property": ["r²SCAN single point with electric field gradients, 2 runs (11 atoms, spin-polarised): 87 s (896 k-points) and 3.2 min (1,800 k-points) on 16 vCPUs (AMD EPYC).", "r²SCAN single point (11 atoms, 896 k-points, spin-polarised): 1.7 min on 16 vCPUs (AMD EPYC).", "Together these used 1.7 vCPU-hours."]}}